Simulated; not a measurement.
{"formula": "MgAgGa4", "space_group": "F-43m", "property": "optical response and colour of a metal", "method": {"name": "r²SCAN", "program": "dft", "known_error": "In our tests on 21 metals, its reflectance near 633 nm missed the measured one by 4 percentage points in the median, but by 19 to 28 in copper, TiN and AuAl₂, and in an earlier test by 38 in VN."}, "notes": ["The spectrum is that of independent particles, without local fields or spin–orbit coupling. The free electrons' damping isn't calculated, but taken as 0.1 eV. The transitions between bands are smeared by 0.1 eV, and their lifetimes, which would smooth peaks and dips, are left out.", "A reflectance is a flat surface's at normal incidence, and the colour is that of its mirror reflection in daylight. They and ε are means over polarisations. The film is free-standing and has that mean ε, and the sunlight is AM1.5G. The sphere is far smaller than the wavelength, and a value for a range is a mean over photon energy. The dip is the lowest clear local minimum from 390 to 750 nm, and its place is only rough.", "The lowest plasmon is taken as the first energy at which ε₁ rises through zero with an ε₂ under 2, or under 5 if that zero is sharp. The strongest peak of energy loss can lie far higher. Over 8 eV ε₁ often grazes zero, so the plasmon can be many eV wide, and another zero could have counted. Its energy hasn't been tested against measurement."], "values": {"unscreened_plasma_energy_of_free_electrons_eV": 9.57, "lowest_plasmon_eV": 13.18, "interband_onset_eV": null, "reflectance_percent": {"450 nm": 83, "550 nm": 74, "633 nm": 85, "650 nm": 86}, "permittivity_at_633_nm": {"ε1": -28, "ε2": 15}, "dip_in_reflectance": {"wavelength_nm": 520, "reflectance_percent": 72}, "interband_ε2": {"0.5 eV": 132, "0.75 eV": 55, "1 eV": 32, "1.25 eV": 23, "1.5 eV": 19, "2 eV": 13, "3 eV": 8.8, "5 eV": 2.5}, "plasmonic_quality_−ε1/ε2_at_633_nm": 1.9, "colour_CIELAB": {"L*": 90, "a*": 7, "b*": -4, "C*": 8}, "sunlight_absorbed_by_an_opaque_piece_percent": 14, "daylight_through_a_10_nm_film_percent": 18, "absorption_of_a_small_sphere_in_water_um2_per_um3": {"400 to 700 nm": 6.8, "700 to 1350 nm": 1.1}, "mean_interband_ε2_from_800_to_2500_nm": 44}, "structure": {"cell": {"a": 7.62}, "sites": [["Mg", "4a", 0, 0, 0], ["Ag", "4c", 0.25, 0.25, 0.25], ["Ga", "16e", 0.625, 0.625, 0.625]], "relaxed_in": "r²SCAN", "starting_structure": "a calculated one from the Alexandria database"}, "ground_state": {"method": "r²SCAN", "program": "dft", "energy_above_hull_meV_per_atom": 186, "magnetic_order": "none"}, "notes_on_the_results": {"notes": ["With the transitions between bands, the lowest plasmon lies at 13.18 eV, where the mean ε₁ rises through zero and ε₂, with the free electrons' part, is 0.30.", "Up to 8 eV, the mean ε₂ of the transitions between bands has a local peak of 22 at 2.5 eV. It is already over 1 at 0.3 eV, the lowest energy that is looked at, so no onset is given. A clear window, in which it stays under 1 just above the plasmon, is looked for only where the plasmon lies under 5 eV.", "Between 0.5 and 5 eV, a small sphere of it in water absorbs with its most prominent peak at 2.32 eV, where its cross-section for each volume is 9.0 μm² per μm³ and ε is −16 + 19i. By 5 eV that cross-section has risen further, to 108. The sphere's plasmon needs ε₁ near −3.5 and a small ε₂."]}, "run_times": {"this_property": ["r²SCAN single point with independent-particle optics (6 atoms, 8×8×8 k-mesh, 75 bands, k·p interpolation between the k-points): 40 s on 4 vCPUs (Intel Xeon)."]}}